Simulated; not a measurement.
{"formula": "CePd2Al", "space_group": "Pnma", "property": "relaxed structure and formation energy", "method": {"name": "r²SCAN", "program": "dft", "known_error": "On alloys and other crystals with few anions or none in our tests, it missed measured formation enthalpies by 0.05 eV per atom and volumes by 1.5% on average."}, "notes": ["A learned potential took the relaxation's first steps, and DFT finished it. No distortion of lower symmetry was looked for, except any that an order of spins or orbitals brings, so the crystal may be unstable against one.", "The hull is built from a list of measured and predicted phases of these elements, in the same method. Most of those were relaxed by a learned potential and then loosely by DFT, which in a few left the potential's cell as it was.", "In our tests the cohesive energies of 22 transition metals missed by 0.4 eV per atom on average, and a compound carries its elements' errors in proportion.", "The states at the Fermi level are averaged over about 0.1 eV.", "The formation energy is relative to fcc Ce, fcc Pd (ferromagnetic in r²SCAN, unlike the real metal; the moments lower it by about 10 meV per atom) and fcc Al.", "r²SCAN leaves the 4f electron of trivalent Ce at the Fermi level, which can make an insulator a metal. A partly filled 4f shell has several states in r²SCAN, and a calculation can end in one that is up to 0.1 eV per atom above the lowest.", "r²SCAN can give a metal moments that are too large, or that the real one lacks, and can choose the wrong order.", "The moment on Ce is the spin alone, without the orbital moment, which opposes the spin and is usually larger."], "caution": "Some of these results are doubtful; see the notes after them.", "values": {"formation_energy_eV_per_atom": -0.866, "energy_above_hull_meV_per_atom": 0, "cohesive_energy_eV_per_atom": 4.81, "band_gap_eV": 0.0, "states_at_fermi_level_per_eV_per_atom": 0.67, "unenhanced_sommerfeld_coefficient_mJ_per_K2_per_mol_of_atoms": 1.57, "density_g_per_cm3": 8.1, "volume_Å3_per_atom": 19.48, "magnetic_order": "antiferromagnetic", "kind_of_order_is_decided_in_this_method": false, "net_moment_μB_per_formula_unit": 0.0, "dimensions_of_bonding": 3, "is_polar": false, "nearest_neighbours_Å": {"Pd–Al": 2.56, "Ce–Pd": 3.04}, "neighbours": {"Ce": "8 Pd at 3.04 to 3.38 Å, 3 Al (2 at 3.19 and 1 at 3.22 Å) and 4 Ce (2 at 3.93 and 2 at 3.99 Å) [2 more Al at 3.69 Å]", "Pd": "3 Al (1 at 2.56, 1 at 2.59 and 1 at 2.66 Å), 4 Pd (1 at 2.76, 1 at 2.94 and 2 at 3.25 Å) and 4 Ce at 3.04 to 3.38 Å", "Al": "6 Pd (2 at 2.56, 2 at 2.59 and 2 at 2.66 Å) and 3 Ce (2 at 3.19 and 1 at 3.22 Å)"}, "shortest_distances_of_other_pairs_Å": {"Al–Al": 3.93}, "lowest_mixture_of_other_formulas": [{"formula": "CePd3Al2", "space_group": "Pnma", "share_of_atoms": 0.441, "formation_energy_eV_per_atom": -0.89, "structure_is_from": "OQMD"}, {"formula": "Ce3Pd5Al", "space_group": "Imma", "share_of_atoms": 0.397, "formation_energy_eV_per_atom": -0.838, "structure_is_by_analogy": true}, {"formula": "Ce3Pd4Al4", "space_group": "Immm", "share_of_atoms": 0.162, "formation_energy_eV_per_atom": -0.829, "structure_is_by_analogy": true}], "energy_above_that_mixture_meV_per_atom": -7}, "measured": ["Measured: Sommerfeld coefficient 27.5 mJ/(K²·mol of atoms) (YPd2Si type, polycrystal).", "Measured: band gap 0 eV (YPd2Si type, a metal, no gap)."], "structure": {"cell": {"a": 7.566, "b": 6.946, "c": 5.931}, "sites": [["Ce", "4c", 0.0352, 0.25, 0.1588], ["Pd", "8d", 0.1759, 0.0514, 0.5867], ["Al", "4c", 0.3806, 0.25, 0.8409]], "relaxed_in": "r²SCAN", "before_relaxation": {"source": "a calculated one from the Materials Project", "space_group": "Pnma", "cell": {"a": 7.56, "b": 6.964, "c": 5.919}, "sites": [["Ce", "4c", 0.0345, 0.25, 0.1579], ["Pd", "8d", 0.1762, 0.0516, 0.5857], ["Al", "4c", 0.3807, 0.25, 0.8414]]}}, "notes_on_the_results": {"notes": ["One compound that might be among its lowest competing phases, CePdAl (from the Materials Project, space group Pmmn, with 42 atoms in its primitive cell), went uncalculated, so the energy above the hull may be too low.", "Another structure of this formula, one built by analogy with a form of YPd₂Al, in space group P6_3/mmc, lies 4 meV per atom above the crystal, which counts as a tie, and its volume is about 2% larger.", "The relaxed crystal is itself among the listed phases, one from the Materials Project, and the Materials Project or the COD lists a sample in its space group.", "The magnetic order is undecided, since the lowest states are too close to rank with confidence."]}, "run_times": {"relaxation_and_ground_state": ["r²SCAN single point, 2 runs (16 atoms): 2.2 min (160 k-points, light settings) and 12 min (36 k-points, spin-polarised) on 4 vCPUs (AMD EPYC).", "r²SCAN single point, 19 runs (spin-polarised): from 88 s (16 atoms, 144 k-points, light settings) to 43 min (32 atoms, 72 k-points, light settings) on 16 vCPUs (AMD EPYC), summing to 2.7 h.", "r²SCAN single point, 2 runs (spin-polarised): 16 min (16 atoms, 300 k-points) and 31 min (32 atoms, 150 k-points) on 32 vCPUs (AMD EPYC).", "r²SCAN relaxation, 3 runs (16 atoms, spin-polarised): from 7.3 min (128 k-points, 7 steps) to 12 min (120 k-points, 5 steps) on 16 vCPUs (AMD EPYC), summing to 28 min.", "r²SCAN single point, with its SCF unconverged, 2 runs (spin-polarised): 12 min (32 atoms, 150 k-points) and 15 min (16 atoms, 300 k-points) on 16 vCPUs (AMD EPYC).", "r²SCAN single point with band energies, with its SCF unconverged, 2 runs (32 atoms, 150 k-points, bands at 135 k-points, spin-polarised): 9.8 to 14 min each on 16 vCPUs (AMD EPYC).", "r²SCAN single point with band energies (32 atoms, 150 k-points, bands at 135 k-points, spin-polarised): 30 min on 32 vCPUs (AMD EPYC).", "Together these used 107 vCPU-hours."]}}